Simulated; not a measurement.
{"formula": "PbFe2(AsO4)2(OH)2", "space_group": "C2/m", "property": "surface energy and band edges", "of": {"face": "(1 1 -1)", "terminations": ["O (out of FeO2H2), with O at 0.92 Å beneath it as cut", "O, with FeOH2 (out of FeO2H2) at 0.38 Å and O at 0.73 Å beneath it as cut"]}, "method": {"name": "r²SCAN+U (U = 2.5 eV on Fe) on a slab", "program": "dft"}, "notes": ["The cut isn't flat, but goes round some atoms.", "The cut breaks 7.0 Fe–O (1.96 to 2.10 Å) and 4.7 Pb–O (2.59 Å) bonds per nm², besides 2.3 H···O (1.77 Å) hydrogen bonds, for the two new faces together.", "The slab's two sides differ, so its energy and stress are their means, and any pair of numbers is in the order of the terminations.", "With a U, the d or f electrons at a face may have several states, and no other was sought.", "The slab is bare and stoichiometric. A learned potential (PET-OMat) chose its cut.", "The values leave out spin–orbit coupling.", "The remaining notes are on the crystal's structure and ground state.", "In our tests on oxides, the gap in r²SCAN with a U missed measured ones by 0.5 eV on average, and was about as often too wide as too narrow.", "r²SCAN+U can choose the wrong magnetic order, or give one to a crystal that really has none."], "caution": "Some of these results are doubtful; see the notes after them.", "values": {"mean_surface_energy_J_per_m2": null, "ionisation_energy_eV": null, "electron_affinity_eV": null}, "structure": {"cell": {"a": 9.109, "b": 6.23, "c": 7.624, "beta": 114.01}, "sites": [["Pb", "2a", 0, 0, 0], ["Fe", "4f", 0.25, 0.25, 0.5], ["H", "4i", 0.2156, 0, 0.7383], ["As", "4i", 0.4194, 0, 0.2155], ["O", "4i", 0.1776, 0, 0.5983], ["O", "4i", 0.283, 0, 0.991], ["O", "4i", 0.3121, 0, 0.3591], ["O", "8j", 0.0353, 0.2761, 0.269]], "relaxed_in": "r²SCAN+U (U = 2.5 eV on Fe)", "starting_structure": "a measured one from the Crystallography Open Database", "slab": {"atoms": 170, "thickness_A": 23.1, "surface_cell": {"a": 9.2, "b": 9.85, "gamma": 70.7}}}, "ground_state": {"method": "r²SCAN+U", "program": "dft", "energy_above_hull_meV_per_atom": 6, "magnetic_order": "antiferromagnetic"}, "notes_on_the_results": {"notes": ["As cut, the slab has an electric field inside, from a polar cut or from charge that passes between its sides, and it wasn't relaxed. Another termination of this face needn't have one. Such a field tilts a slab's levels, and makes its energy depend on its thickness. So its figures are unreliable, and none is given as a value."], "on_the_method": {"known_error": "None applies, since it gives no value."}}, "run_times": {"this_property": ["The learned potential PET-OMat, first guess at the structure, which DFT may not use (34 atoms): 10 s on 4 vCPUs (AMD EPYC).", "The learned potential PET-OMat, screening and relaxations of candidate slabs, 8 runs: from 9 s (at most 96 atoms) to 15 min (at most 200 atoms, 8 faces) on 16 vCPUs (AMD EPYC), summing to 38 min.", "r²SCAN+U relaxation in a fixed cell, 8 runs (spin-polarised, cell with vacuum): from 50 s (68 atoms, 6 k-points, 6 steps) to 9.2 min (170 atoms, 6 k-points, 8 steps) on 16 vCPUs, summing to 32 min.", "r²SCAN+U single point, 18 runs (spin-polarised): from 12 s (34 atoms, 48 k-points) to 9.6 min (170 atoms, 9 k-points, cell with vacuum) on 16 vCPUs, summing to 35 min.", "r²SCAN+U single point (170 atoms, 36 k-points, spin-polarised, cell with vacuum): 20 min on 32 vCPUs (AMD EPYC).", "r²SCAN+U single point with band energies, 5 runs (spin-polarised): from 12 s (34 atoms, 24 k-points, bands at 1 k-point) to 16 min (170 atoms, 8 k-points, bands at 14 k-points, cell with vacuum) on 16 vCPUs, summing to 37 min.", "HSE06 single point with band energies (34 atoms, 24 k-points, bands at 1 k-point, spin-polarised): 67 s on 16 vCPUs (AMD EPYC).", "HSE06 single point, 4 runs (spin-polarised, cell with vacuum): from 2.1 min (102 atoms, 2 k-points) to 7.2 min (136 atoms, 2 k-points) on 16 vCPUs (AMD EPYC), summing to 15 min.", "Together these used 53 vCPU-hours.", "These runs were for 5 cuts of its faces together."]}}